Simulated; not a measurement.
{"formula": "Ta5Nb4Rh2", "space_group": "C2/m", "property": "orbital make-up of the electronic states", "method": {"name": "r²SCAN, with Löwdin's projections of the states", "program": "our DFT code", "known_error": "In our tests on 61 crystals, our DFT code and VASP agreed within 0.05 eV on a centre and 1 point on a share nine times in ten, but another choice of orbitals often changes a share by 10 to 60% of itself, and typically moves a centre by 0.1 eV, or by 0.3 for an early metal's d and 0.7 for a metal's p."}, "notes": ["Our DFT code projects the states on free atoms' orbitals, made orthogonal by Löwdin's method, and our own script averages over energy, so counts and shares are approximate.", "A shell's centre is the mean energy of the middle 80% of its filled states, over all its element's atoms, and its marks are the means around their 10% and 90% points. Its count includes its share of the bonds, so a formally empty shell has one too.", "Energies are from the Fermi level, and states are counted down to −12 eV, or −17 for Ta 5d and Nb 4d. A shell may have gaps between its marks, so its centre is a mean and needn't be a level. Weight in a distant band can pull a mark far out, and the centre too.", "Densities of states are of both spins, and are converged to about 5%, except beside narrow peaks and in dips. Those at the Fermi level are averaged over about 0.1 eV, so beside a steep edge they take in its tail.", "The rest of the states lies in shells that aren't named, such as most elements' outer s, or in no orbital, as between the atoms. Most metals' empty p shells aren't projected on, so their neighbours' counts and shares take in part of that weight.", "These states are calculated without spin–orbit coupling, which would split Ta 5d."], "values": {"filled_shells": {"Ta 5d": {"electrons_per_atom": 3.9, "centre_eV": -2.15, "lower_mark_eV": -4.3, "upper_mark_eV": -0.5}, "Nb 4d": {"electrons_per_atom": 4.2, "centre_eV": -2.12, "lower_mark_eV": -4.3, "upper_mark_eV": -0.6}, "Rh 4d": {"electrons_per_atom": 8.2, "centre_eV": -3.39, "lower_mark_eV": -4.6, "upper_mark_eV": -1.4}}, "states_at_the_fermi_level_per_eV_per_atom": 0.56, "mean_states_per_eV_per_atom_in_ranges_from_the_fermi_level": {"−1.5 to 0 eV": 1.08, "−0.3 to 0 eV": 0.7, "0 to 0.3 eV": 0.57, "0 to 1.5 eV": 0.85}, "shares_at_the_fermi_level_percent": {"Ta 5d": 41, "Nb 4d": 34, "Rh 4d": 11, "the rest": 14}, "states_at_the_fermi_level_per_eV_per_atom_of_its_element": {"Ta 5d": 0.5, "Nb 4d": 0.53, "Rh 4d": 0.33}}, "structure": {"cell": {"a": 16.481, "b": 3.301, "c": 7.194, "beta": 104.96}, "sites": [["Ta", "2a", 0, 0, 0], ["Ta", "4i", 0.2758, 0, 0.3689], ["Ta", "4i", 0.3653, 0, 0.815], ["Nb", "4i", 0.1822, 0, 0.9092], ["Nb", "4i", 0.4544, 0, 0.2733], ["Rh", "4i", 0.0909, 0, 0.4541]], "relaxed_in": "r²SCAN", "starting_structure": "a calculated one from the Alexandria database"}, "ground_state": {"method": "r²SCAN", "program": "our DFT code", "energy_above_hull_meV_per_atom": 46, "magnetic_order": "none"}, "notes_on_the_results": {"notes": ["Within 1.5 eV of the Fermi level the density of states, per eV and atom and averaged over about 0.1 eV, is highest (1.39) at −1.10 eV. It stays above half of that from −2.48 to −0.12 eV, which reaches beyond those 1.5 eV. Within 1.5 eV of the Fermi level it is lowest (0.52) at +0.05 eV."]}, "run_times": {"this_property": ["Our DFT code, r²SCAN single point with density of states (11 atoms, 605 k-points, 4,000-point k-mesh for the density of states): 92 s on 16 vCPUs (AMD EPYC)."]}}